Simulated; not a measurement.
{"formula": "CuSe", "space_group": "P6_3/mmc", "property": "Seebeck coefficient against doping and temperature", "of": {"carriers": "electrons"}, "method": {"name": "Boltzmann equation at a constant relaxation time, on HSE06's bands with spin–orbit coupling, as our own script fitted them to its levels and r²SCAN's", "program": "The DFT code and BoltzTraP2 26.3.1", "known_error": "In our tests on five undoped semimetals at 300 K, it had the wrong sign in two, and missed the measured coefficients by 8 to 79 μV/K, while it gave another, Fe₂VAl, a false gap of about 1 eV. In later tests with the DFT code on ScAs and WSi₂, whose bands overlap by over 1 eV, it had the right signs, and missed their small coefficients by up to 7 μV/K. Our only test on a doped crystal whose bands overlap by over 0.1 eV in r²SCAN was Cu₃SbSe₄, which is really a semiconductor, and there it missed measured coefficients by up to 370 μV/K."}, "notes": ["Each mass is that of one parabolic band with as many electrons and the same conductivity or Seebeck coefficient. Those are of the electrons alone, and count the undoped crystal's own among them. The Seebeck mass is null where no such band was found.", "The values without an axis are for grains of all orientations side by side.", "While one sign of carrier conducts, the coefficient depends on how the relaxation time changes with energy, and not on its length. The second set of values has scattering in proportion to the density of states, which in doped crystals missed measurements by more, nearly always falling short, and sometimes had the wrong sign. Among undoped semimetals it had the measured sign in CoSi, NbP, NbAs, TaAs and ScAs, but on r²SCAN's bands not in Fe₂VAl.", "Doping only moves the Fermi level in the static crystal's bands, which is crude at 10²¹ per cm³. Phonon drag and polarons are left out, and whether the crystal can be so doped or so heated isn't calculated."], "caution": "Some of these results are doubtful; see the notes after them.", "values": {"seebeck_coefficient_microvolt_per_K": null}, "structure": {"cell": {"a": 3.985, "c": 17.351}, "sites": [["Cu", "2c", "1/3", "2/3", 0.25], ["Cu", "4f", "1/3", "2/3", 0.6077], ["Se", "2d", "1/3", "2/3", 0.75], ["Se", "4e", 0, 0, 0.0693]], "relaxed_in": "r²SCAN", "starting_structure": "a calculated one from the Materials Project"}, "ground_state": {"method": "r²SCAN", "program": "dft", "energy_above_hull_meV_per_atom": 22, "magnetic_order": "none"}, "notes_on_the_results": {"notes": ["The fit to HSE06's levels misses by more than our check allows. So the figures are only a guide, and aren't counted as this crystal's values.", "The bands are r²SCAN's, corrected by a fit to HSE06's own levels at 59 k-points. Near the edges the fit misses a point that is left out of it by about 33 meV, on average.", "The bands have an overlap of 2.09 eV, against an overlap of 1.61 eV in r²SCAN with spin–orbit coupling. A narrow gap or an overlap can change much with the method, and these results with it. HSE06 was made self-consistent on a thin k-mesh, which can widen a narrow gap by about 0.05 eV.", "Within 0.3 eV of their bottom, the conduction bands have minima at a point near k = (0.23, 0.22, 0) (6 valleys) and at K (2 valleys, 0.04 eV higher). Here k is in the reciprocal axes of the conventional cell. Near the valence band's top the fit misses one of HSE06's own levels by 115 meV. Valleys with a barrier of under 15 meV between them count as one.", "BoltzTraP2 interpolated the bands from 673 k-points that symmetry leaves distinct, and misses further points in and around the overlap by about 6 meV.", "If the real crystal has a gap, even HSE06 may leave it too narrow or closed, since the structure was relaxed without one, which can move the bonds that set it.", "The undoped crystal's own electrons and holes change the coefficient by 10 μV/K or more up to 10²¹ per cm³ at 300 K, up to 10²¹ at 600 K and up to 10²¹ at 900 K, and the second set's often at heavier doping and lower temperature too. Those values, of which some even have their sign reversed, hang on the overlap, and on giving electrons and holes the same relaxation time.", "The undoped values hang on the overlap, and the coefficient above all on the assumption that electrons and holes have the same relaxation time. At 600 and 900 K the two sets disagree even in its sign, so the bands alone don't settle it.", "No doping that was calculated gives the coefficient the carriers' own sign, so they have no power factor.", "The remaining notes are on the crystal's structure and ground state.", "The crystal lies 22 meV per atom above another structure of this formula, one from our own calculations in space group P-3m1."]}, "run_times": {"this_property": ["r²SCAN+SOC single point with band energies, 16 runs (12 atoms, 363 k-points): from 23 s (bands at 3 k-points) to 55 s (bands at 75 k-points) on 16 vCPUs (AMD EPYC), summing to 10 min.", "Gaussian-process model of a hybrid's correction to the bands, 5 runs: 1 to 2 s each on 4 vCPUs (AMD EPYC), summing to 7 s.", "HSE06+SOC single point with band energies, 9 runs (12 atoms, 25 k-points, bands at 6 k-points, light settings): 52 s to 1.8 min each on 32 vCPUs (AMD EPYC), summing to 13 min.", "BoltzTraP2, band interpolation and Boltzmann transport (12 atoms, 20 bands, 673 irreducible k-points): 63 s on 4 vCPUs (AMD EPYC).", "BoltzTraP2, band interpolation and search for valleys (12 atoms, 20 bands, 673 irreducible k-points): 45 s on 4 vCPUs (AMD EPYC).", "Together these used 10 vCPU-hours."]}}